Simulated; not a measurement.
{"material": "amorphous Ba₃₇Zr₃₂La₃₁ oxide", "family": "optical oxide films and glasses", "design": {"base": "La", "second": "Zr", "second_percent": 32, "third": "Ba", "third_percent": 37, "fourth": null, "fourth_percent": 0}, "nominal_atomic_percent": {"Ba": 14.95, "La": 12.53, "O": 59.6, "Zr": 12.93}, "method": "One cell of this glass, which learned potentials quenched from the melt and DFT then relaxed. One cell's values scatter about the glass's. Springs kept the hot anions from pairing. So fast a quench leaves more disorder than a real glass has, and the composition may really crystallise or unmix. VASP then calculated the cells in r²SCAN+rVV10 at one k-point, without spin. A learned potential proposes how the ions follow a strain or a field, and directions in which it slides are pinned. That can leave one cell's modulus a fifth too high. The moduli are Voigt's averages, an upper bound. Neighbours are counted within 1.32 times the cation's usual distance to its three nearest anions, and their means are over the cations. The mean bond length averages each kind of bond's median. The formation energy is from the elements' crystals and molecules, with no correction. The electrons' responses are plain r²SCAN's. The spectrum is of independent electrons on a finer mesh, with the empty bands raised by HSE06's shift. Tauc's line is fitted where α is 30,000 to 200,000 per cm, and no gap is given where it ends well below the cells' lowest transitions. The index is at 633 nm, from ε∞ in a finite field, with that spectrum's dispersion.", "check_against_measurements": {"summary": "Against measurements on dense films and bulk glasses of oxides and oxynitrides, this method's mean error, and its root-mean-square error in a change, were: density 1% low and 5% (45 cases); Young's modulus 18% low and 21% (29 cases); index 1% high and 3% (34 cases); dielectric constant κ 3% low and 37% (76 cases); Tauc gap 13% low and 23% (31 cases, and 1 with no value). Over amorphous materials of all sorts, they were 1% high and 2% for 50 bond lengths, and 1% high and 13% for 53 coordination numbers. No formation energy or thermal conductivity was compared.", "properties": {"density": {"bar": "met", "least_change_taken_as_resolved": "12%"}, "Young's modulus": {"bar": "missed, with an error in a change of 21% (23% among films), against a bar of 11% and 64% for predicting no change", "least_change_taken_as_resolved": "26%"}, "refractive index": {"bar": "missed, with an error in a change of 4.1% among films, against a bar of 3.5% and 19% for predicting no change", "least_change_taken_as_resolved": "7%"}, "dielectric constant κ": {"bar": "missed, with an error in a change of 37% (45% among films), against a bar of 15% and 90% for predicting no change", "least_change_taken_as_resolved": "57%"}, "Tauc gap": {"bar": "missed, with an error in a change of 23%, against a bar of 9% and 39% for predicting no change", "least_change_taken_as_resolved": "26%"}, "mean bond length": {"bar": "missed, with an error in a change of 2.7% among films, against a bar of 2% and 22% for predicting no change", "least_change_taken_as_resolved": "4%"}, "mean coordination number": {"bar": "missed, with an error in a change of 13% (15% among films), against a bar of 10% and 69% for predicting no change", "least_change_taken_as_resolved": "17%"}}}, "known_limit": "In the comparison with measurements, five of nine films with much La or Zr had a calculated κ of 1.6 to 1.8 times the measured one, though two of LaLuO₃ had a third too little. So a rise in κ that comes from adding either may not be real.", "atoms_in_the_cell": {"Ba": 15, "La": 12, "O": 59, "Zr": 13}, "density_g_per_cm3": 5.558, "youngs_modulus_gpa": 67.894, "mean_coordination": 6.275, "mean_bond_length_angstrom": 2.471, "formation_energy_ev_per_atom": -3.466, "bulk_modulus_gpa": 66.18, "shear_modulus_gpa": 25.543, "failures": [], "structure_from_the_learned_potential": {"cubic_cell_side_angstrom": 12.078, "positions_angstrom": {"Ba": [[4.917, 8.18, 4.847], [9.767, 2.344, 11.552], [9.981, 8.102, 10.878], [7.381, 5.67, 1.054], [11.616, 4.093, 4.717], [4.628, 3.309, 3.905], [8.408, 9.048, 3.346], [1.691, 0.974, 5.595], [10.631, 11.001, 8.692], [11.486, 8.341, 5.66], [6.29, 9.865, 10.576], [7.915, 5.99, 5.083], [1.602, 0.467, 10.722], [2.077, 9.031, 11.423], [1.538, 2.662, 1.989]], "La": [[7.199, 4.526, 9.286], [6.823, 0.981, 9.101], [7.38, 11.88, 1.731], [11.43, 10.141, 1.458], [10.395, 5.667, 8.102], [7.709, 10.903, 6.474], [0.486, 5.046, 11.58], [5.594, 2.376, 12.039], [2.167, 9.708, 3.494], [10.581, 0.112, 4.38], [3.753, 2.87, 7.774], [3.859, 9.998, 7.819]], "O": [[8.51, 6.512, 9.404], [0.363, 4.596, 9.146], [5.836, 11.306, 8.114], [3.354, 1.355, 0.382], [1.798, 10.859, 1.327], [9.955, 10.581, 6.011], [6.994, 0.408, 11.419], [2.91, 7.671, 7.597], [2.938, 0.26, 3.393], [8.991, 1.977, 4.88], [4.572, 10.232, 2.88], [9.54, 4.418, 6.237], [2.519, 5.461, 0.713], [6.904, 4.119, 3.42], [0.105, 10.434, 3.977], [3.029, 5.068, 7.859], [5.326, 0.853, 2.39], [10.112, 7.12, 3.924], [9.845, 3.377, 8.797], [11.901, 7.424, 9.023], [2.405, 6.518, 10.372], [0.014, 1.744, 3.789], [8.357, 9.532, 8.851], [4.476, 1.348, 5.672], [0.25, 2.9, 11.932], [9.598, 11.305, 2.45], [3.295, 7.983, 1.932], [11.306, 2.049, 6.789], [2.553, 10.556, 9.415], [9.884, 8.315, 1.378], [11.598, 10.159, 11.287], [3.631, 10.534, 5.467], [2.403, 3.478, 5.78], [0.296, 5.25, 2.27], [0.647, 5.935, 6.593], [5.237, 7.486, 11.918], [9.617, 4.644, 2.738], [7.218, 2.876, 7.605], [7.524, 3.621, 11.314], [8.772, 0.604, 7.788], [5.503, 8.271, 8.499], [1.809, 1.886, 8.408], [5.083, 2.402, 9.702], [5.007, 5.45, 9.711], [0.461, 7.884, 2.009], [8.293, 1.987, 1.653], [5.114, 4.564, 0.536], [10.494, 5.902, 0.131], [11.389, 1.127, 9.73], [2.092, 7.346, 4.457], [6.283, 7.581, 2.796], [2.68, 4.908, 3.634], [4.485, 5.889, 5.864], [9.388, 7.333, 6.916], [6.617, 6.053, 7.461], [6.767, 11.351, 4.362], [7.008, 9.683, 1.033], [4.353, 10.336, 0.199], [7.143, 8.652, 6.054]], "Zr": [[4.793, 11.91, 4.378], [10.799, 6.594, 2.095], [4.115, 5.901, 11.528], [9.112, 2.514, 6.961], [7.712, 7.848, 7.916], [2.507, 5.52, 5.656], [3.656, 11.788, 1.464], [11.961, 2.594, 8.589], [4.674, 6.466, 7.952], [8.526, 3.086, 3.228], [5.222, 8.77, 1.506], [1.489, 6.422, 8.532], [2.011, 6.45, 2.485]]}}, "structure_relaxed_by_dft": {"cubic_cell_side_angstrom": 12.05, "positions_angstrom": {"Ba": [[4.912, 8.164, 4.842], [9.796, 2.482, 11.606], [9.914, 8.073, 10.864], [7.362, 5.662, 1.066], [11.605, 4.111, 4.696], [4.645, 3.398, 3.961], [8.395, 9.015, 3.374], [1.665, 1.019, 5.587], [10.643, 10.955, 8.68], [11.47, 8.309, 5.625], [6.269, 9.839, 10.552], [7.905, 5.978, 5.065], [1.559, 0.452, 10.724], [2.029, 8.998, 11.373], [1.594, 2.722, 1.996]], "La": [[7.212, 4.483, 9.259], [6.84, 0.963, 9.13], [7.365, 11.849, 1.746], [11.388, 10.07, 1.457], [10.389, 5.651, 8.062], [7.694, 10.879, 6.478], [0.502, 5.085, 11.536], [5.564, 2.374, 12.047], [2.176, 9.713, 3.502], [10.565, 0.108, 4.36], [3.754, 2.834, 7.778], [3.843, 9.96, 7.794]], "O": [[8.492, 6.494, 9.371], [0.385, 4.576, 9.113], [5.829, 11.271, 8.123], [3.338, 1.363, 0.387], [1.775, 10.848, 1.303], [9.945, 10.556, 5.99], [6.934, 0.413, 11.442], [2.915, 7.62, 7.488], [2.911, 0.236, 3.384], [8.942, 1.923, 4.887], [4.596, 10.243, 2.857], [9.515, 4.388, 6.193], [2.514, 5.517, 0.691], [6.916, 4.133, 3.37], [0.089, 10.397, 3.93], [3.022, 5.045, 7.825], [5.302, 0.883, 2.404], [10.103, 7.058, 3.922], [9.797, 3.383, 8.777], [11.882, 7.364, 9.096], [2.454, 6.527, 10.306], [12.034, 1.779, 3.747], [8.342, 9.498, 8.852], [4.448, 1.372, 5.674], [0.345, 2.925, 11.86], [9.576, 11.248, 2.461], [3.292, 8.004, 1.968], [11.281, 2.025, 6.786], [2.43, 10.501, 9.313], [9.81, 8.235, 1.377], [11.564, 10.133, 11.252], [3.637, 10.513, 5.454], [2.343, 3.494, 5.742], [0.307, 5.225, 2.248], [0.606, 5.941, 6.589], [5.256, 7.475, 11.886], [9.622, 4.632, 2.7], [7.194, 2.839, 7.569], [7.503, 3.616, 11.311], [8.764, 0.584, 7.788], [5.493, 8.228, 8.482], [1.789, 1.853, 8.388], [5.083, 2.372, 9.694], [5.02, 5.398, 9.675], [0.434, 7.85, 1.927], [8.33, 1.965, 1.684], [5.081, 4.563, 0.569], [10.438, 5.814, 0.108], [11.321, 1.13, 9.748], [2.033, 7.355, 4.449], [6.27, 7.566, 2.796], [2.678, 4.939, 3.618], [4.488, 5.832, 5.818], [9.373, 7.326, 6.89], [6.621, 6.014, 7.431], [6.743, 11.331, 4.369], [7.004, 9.662, 1.027], [4.316, 10.308, 0.177], [7.119, 8.628, 6.043]], "Zr": [[4.783, 11.923, 4.36], [10.747, 6.524, 2.071], [4.131, 5.895, 11.483], [9.091, 2.489, 6.943], [7.698, 7.819, 7.904], [2.485, 5.543, 5.641], [3.629, 11.76, 1.451], [11.926, 2.58, 8.597], [4.684, 6.421, 7.915], [8.539, 3.081, 3.247], [5.217, 8.761, 1.504], [1.493, 6.41, 8.502], [1.989, 6.471, 2.468]]}}, "run_times": ["melt and quench on the learned potential PET-MAD-S 1.6, 6 runs (99 to 104 atoms): 5,095 to 9,331 s each on 4 vCPUs (AMD EPYC, Intel Xeon).", "r²SCAN+rVV10 relaxation in VASP, 6 runs (99 to 104 atoms): 839 to 8,666 s each on 16 vCPUs (AMD EPYC, Intel Xeon).", "r²SCAN response to a field in VASP, 4 runs (99 to 104 atoms): 3,182 to 5,415 s each on 16 vCPUs (AMD EPYC).", "r²SCAN+rVV10 force constants in VASP, 4 runs (99 to 104 atoms): 870 to 1,651 s each on 16 vCPUs (AMD EPYC, Intel Xeon).", "r²SCAN+rVV10 elastic constants in VASP, 6 runs (99 to 104 atoms): 1,480 to 3,115 s each on 16 vCPUs (AMD EPYC, Intel Xeon).", "HSE06 levels in VASP, 4 runs (99 to 104 atoms): 374 to 704 s each on 16 vCPUs (AMD EPYC, Intel Xeon).", "r²SCAN optical spectrum in VASP, 4 runs (99 to 104 atoms): 1,336 to 2,542 s each on 16 vCPUs (AMD EPYC, Intel Xeon)."]}